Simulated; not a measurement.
{"film": "amorphous InGaZnO₄ of low density (4.75 g/cm³)", "defect": "two H in an oxygen vacancy", "method": "Plane-wave PAW DFT in VASP 6.6.1, with the potentials In_d, Ga_d_GW, Zn, O and H, at 450 eV, in a periodic amorphous cell of about 72 metal atoms, made self-consistent at the one k-point (¼, ¼, ¼). Each run begins with a rough one in PBEsol, which in a charged cell gives a BRMIX warning, as it starts from neutral atoms. Every run is a single point at a structure that r²SCAN relaxed in our DFT code, in a cell that a learned potential had quenched. A defect's structure is a minimum from a search about one site. It needn't be the lowest there, nor its charge the stable one. The cell has one defect for about 100 O, and a uniform background cancels any charge. Its O are matched to the perfect film's by the least movement, which also names any vacant site, and a distance from the defect is from the nearest of that site and its H. r²SCAN and LAK are meta-GGAs, and HSE06 is a screened hybrid. A hyperfine coupling, as ESR or ENDOR sees it, is between the cell's one unpaired electron and a nucleus, with the atoms at rest, scalar relativity and no spin–orbit coupling. It has an isotropic (Fermi contact) part and a dipolar one, and its principal values include both. The core's polarisation is included for O, and left out for the metals. The nuclear g-factors are 5.586 for ¹H, −0.758 for ¹⁷O, 1.231 for ¹¹⁵In, 1.344 for ⁶⁹Ga and 0.350 for ⁶⁷Zn, from PySCF's table. An atom's spin is that within its own sphere, so the atoms' spins add up to less than one, and H's small sphere holds only about 37% of a neutral H atom's. The spread is the share of the atoms over which the spin lies, by the participation ratio of their spins' sizes. The pattern's standard deviation is that in field of all the ESR lines together, resolved splittings included, from the couplings of all the cell's In, Ga and H, taken as those isotopes, over all directions, at a g of 2 and in a much greater field. It isn't one line's width, and where one nucleus gives most of it, ESR may see separate lines. In, Ga and Zn count as bonded to O within 2.65, 2.35 and 2.5 Å, and to H within 2.45, 2.2 and 2.25, and H to O within 1.3.", "film's_making": "The film is modelled by 8 cubic, periodic and stoichiometric cells of 168 atoms, with no surface and no hydrogen of their own. A learned potential cooled each from a melt, at 10 K/ps from 1,900 to 700 K, in a swollen box that it then released, which left it less dense, with wider voids. r²SCAN relaxed the cells to zero pressure, though a cube keeps a shear stress of about 1 GPa, and aged them: it put a vacancy (neutral, and +2) or a proton at each O, or a hydride beside each metal atom, relaxed, undid that and relaxed again, and kept any form that was over 0.04 eV lower with no O–O or metal–metal bond. A wider search can still find lower ones. A sputtered or ALD film isn't made so, and its structure may differ.", "known_errors": "Such a form is almost never the stable one, and many sites have none. Of about 2,100, 99% lay over the mean of the two neighbouring charges in HSE06, and a neutral H atom by 1.7 to 3.2 eV. In eight small radicals in r²SCAN, each element's largest principal values were on average within 3% of those of PySCF with all electrons. In another, whose spin lies in a p orbital of O, r²SCAN's isotropic part there was 50% too large, and HSE06's 4%. At a Zn with spin in its d shell, the core's term that is left out can exceed the isotropic coupling. In six defects' cells in r²SCAN, four k-points moved the largest isotropic coupling by at most 3%, though in three the gap closed, so a larger cell, which wasn't tried, might not hold the electron so. LAK's and HSE06's values are at r²SCAN's structure, and would differ at their own. No second code has repeated a film.", "lab_check": "Against the largest principal values at ten nuclei, of interstitial Zn in ZnSe, H in CaF₂, muonium in MgO and the radicals ZnH, GaO and InO, HSE06's median miss was 5%, with eight within 30%, which passes our bars of 15% and three quarters. r²SCAN's was 5%, and LAK's 6%. But the only Ga and In among them, in GaO and InO, were 46 and 68% too small in HSE06, 30 and 44% in r²SCAN, and 10 and 12% in LAK. We found no measured coupling of a vacancy, or in a film.", "series": "Hyperfine couplings: pairs of H in oxygen vacancies in amorphous InGaZnO₄ of low density (4.75 g/cm³)", "cell": {"name": "cell 6, site 102", "atoms_with_no_defect": "In24 Ga24 Zn24 O96", "side_Å": 13.84, "film's_density_g/cm³": 4.75}, "charge": "+1", "hydrogen_is": "H₂", "metals_about_the_vacant_site_in_the_perfect_film": "In2GaZn", "atoms_within_4_Å_of_the_defect_or_described_below,_by_their_numbers_in_this_cell,_xyz_in_Å": "the vacant site: 0.24 0.37 0.08; H 167: 0.00 0.00 0.00; H 168: 0.63 0.60 -0.18; Ga 34: 2.15 1.39 -0.79; In 15: -1.60 -1.09 -1.00; Zn 54: -0.54 1.67 1.65; O 75: -1.00 2.49 -0.09; In 1: 0.21 -1.41 2.01; O 141: -1.30 -2.20 0.79; O 130: 2.59 -0.01 -1.91; O 72: 0.78 0.64 2.70; O 110: 2.17 -1.32 1.37; O 77: -0.18 -1.43 -2.53; O 120: 3.51 1.21 0.44; O 154: -2.07 0.60 -2.17; Ga 40: -1.40 2.31 -1.86; O 139: 2.19 3.01 -1.61; In 11: 2.85 0.53 2.35; Zn 65: 3.27 -1.50 -0.18; O 78: -3.43 -0.46 0.24; O 107: -2.08 1.13 2.74; O 73: -0.21 2.23 -3.32; In 8: 1.76 -1.76 -2.95; In 18: 3.78 0.80 -3.49", "electrons": "one more than O²⁻, OH⁻, H⁻ and H₂ need", "energy_over_the_mean_of_the_two_neighbouring_charges'_forms_in_HSE06_in_dft,_which_is_positive_if_this_form_is_never_the_stable_one_eV": 1.71, "spin's_spread": {"r²SCAN": 0.047, "LAK": 0.044, "HSE06": 0.042}, "atom_with_the_most_spin_in_its_sphere": {"r²SCAN": "Ga 34", "LAK": "Ga 34", "HSE06": "Ga 34"}, "nuclei,_which_are_any_H_and_the_atoms_with_the_most_spin_or_contact_density": [{"nucleus": "¹H of atom 167", "neighbours_(and_how_many_O_each_metal_has)": "In at 2.18 Å (5 O); nearest O at 2.67 and 2.68 Å; H at 0.884 Å", "spin_in_s,_p_and_d": {"r²SCAN": "0.065 0.002 0.000", "LAK": "0.066 0.002 0.000", "HSE06": "0.067 0.002 0.000"}, "isotropic_coupling_MHz": {"r²SCAN": 261, "LAK": 264, "HSE06": 263}, "principal_values_MHz": {"r²SCAN": [255, 258, 271], "LAK": [257, 260, 274], "HSE06": [257, 260, 272]}}, {"nucleus": "¹H of atom 168", "neighbours_(and_how_many_O_each_metal_has)": "Ga at 1.82 Å (3 O); nearest O at 2.50 and 2.68 Å; H at 0.884 Å", "spin_in_s,_p_and_d": {"r²SCAN": "0.016 0.010 0.000", "LAK": "0.015 0.010 0.000", "HSE06": "0.017 0.011 0.000"}, "isotropic_coupling_MHz": {"r²SCAN": 62, "LAK": 55, "HSE06": 60}, "principal_values_MHz": {"r²SCAN": [40, 41, 103], "LAK": [33, 34, 99], "HSE06": [39, 40, 103]}}, {"nucleus": "⁶⁹Ga of atom 34", "neighbours": "O at 1.81, 1.84 and 1.85 Å; H at 1.82 Å; nearest metal Zn at 3.17 Å", "from_the_defect_Å": 1.82, "in_the_perfect_film": "O at 1.85, 1.85, 1.88 and 1.88 Å; nearest metal Zn at 3.20 Å", "moved_from_there_Å": 0.47, "spin_in_s,_p_and_d": {"r²SCAN": "0.076 0.104 0.010", "LAK": "0.080 0.106 0.009", "HSE06": "0.077 0.107 0.012"}, "isotropic_coupling_MHz": {"r²SCAN": 1449, "LAK": 1507, "HSE06": 1451}, "principal_values_MHz": {"r²SCAN": [1380, 1383, 1586], "LAK": [1433, 1436, 1653], "HSE06": [1379, 1382, 1590]}}, {"nucleus": "¹⁷O of atom 141", "neighbours_(and_how_many_O_each_metal_has)": "Zn at 1.89 Å (3 O), In at 2.10 Å (4 O), In at 2.13 Å (5 O)", "from_the_defect_Å": 2.67, "in_the_perfect_film": "Zn at 1.90 Å (3 O), In at 2.10 Å (5 O), In at 2.10 Å (6 O)", "moved_from_there_Å": 0.14, "spin_in_s,_p_and_d": {"r²SCAN": "0.007 0.057 0.000", "LAK": "0.007 0.058 0.000", "HSE06": "0.007 0.055 0.000"}, "isotropic_coupling_MHz": {"r²SCAN": -63.4, "LAK": -60.5, "HSE06": -60.8}, "principal_values_MHz": {"r²SCAN": [-51.8, -52.2, -86.3], "LAK": [-50.0, -50.4, -81.1], "HSE06": [-49.2, -49.6, -83.7]}}, {"nucleus": "¹⁷O of atom 139", "neighbours_(and_how_many_O_each_metal_has)": "Ga at 1.81 Å (3 O), Zn at 1.94 Å (4 O), In at 2.13 Å (5 O)", "from_the_defect_Å": 3.21, "in_the_perfect_film": "Ga at 1.85 Å (4 O), Zn at 1.96 Å (4 O), In at 2.13 Å (5 O)", "moved_from_there_Å": 0.43, "spin_in_s,_p_and_d": {"r²SCAN": "0.003 0.042 0.000", "LAK": "0.003 0.045 0.000", "HSE06": "0.003 0.039 0.000"}, "isotropic_coupling_MHz": {"r²SCAN": -28.8, "LAK": -30.6, "HSE06": -26.6}, "principal_values_MHz": {"r²SCAN": [-20.1, -20.3, -46.2], "LAK": [-21.7, -22.0, -48.2], "HSE06": [-18.3, -18.5, -43.0]}}, {"nucleus": "¹¹⁵In of atom 15", "neighbours": "O at 2.10, 2.12, 2.13, 2.14 and 2.30 Å; H at 2.18 Å; nearest metal Zn at 2.85 Å", "from_the_defect_Å": 2.18, "in_the_perfect_film": "O at 2.10, 2.11, 2.13, 2.26, 2.28 and 2.31 Å; nearest metal Zn at 2.86 Å", "moved_from_there_Å": 0.33, "spin_in_s,_p_and_d": {"r²SCAN": "0.016 0.014 0.010", "LAK": "0.013 0.014 0.009", "HSE06": "0.016 0.015 0.010"}, "isotropic_coupling_MHz": {"r²SCAN": 468, "LAK": 377, "HSE06": 441}, "principal_values_MHz": {"r²SCAN": [445, 448, 511], "LAK": [353, 355, 422], "HSE06": [417, 419, 488]}}, {"nucleus": "¹¹⁵In of atom 1", "neighbours": "O at 2.06, 2.08, 2.10 and 2.23 Å; nearest metal Zn at 3.00 Å", "from_the_defect_Å": 2.46, "in_the_perfect_film": "O at 2.07, 2.10, 2.12, 2.23 and 2.45 Å; nearest metal Zn at 3.00 Å", "moved_from_there_Å": 0.21, "spin_in_s,_p_and_d": {"r²SCAN": "0.005 0.004 0.003", "LAK": "0.003 0.003 0.003", "HSE06": "0.005 0.004 0.003"}, "isotropic_coupling_MHz": {"r²SCAN": 149, "LAK": 90, "HSE06": 130}, "principal_values_MHz": {"r²SCAN": [141, 143, 162], "LAK": [83, 84, 103], "HSE06": [121, 123, 145]}}, {"nucleus": "¹¹⁵In of atom 18", "neighbours": "O at 2.04, 2.10, 2.14, 2.16 and 2.20 Å; nearest metal In at 3.15 Å", "from_the_defect_Å": 4.57, "in_the_perfect_film": "O at 2.04, 2.11, 2.13, 2.16 and 2.20 Å; nearest metal In at 3.18 Å", "moved_from_there_Å": 0.11, "spin_in_s,_p_and_d": {"r²SCAN": "0.001 0.001 0.000", "LAK": "0.001 0.001 0.000", "HSE06": "0.001 0.001 0.000"}, "isotropic_coupling_MHz": {"r²SCAN": 39.5, "LAK": 32.4, "HSE06": 33.8}, "principal_values_MHz": {"r²SCAN": [38.0, 38.1, 42.3], "LAK": [30.9, 31.0, 35.3], "HSE06": [32.3, 32.4, 36.6]}}], "ESR_pattern's_standard_deviation_mT": {"whole": {"r²SCAN": 77.2, "LAK": 72.6, "HSE06": 75.2}, "without_the_nucleus_that_adds_most": {"r²SCAN": 51.0, "LAK": 40.4, "HSE06": 47.8}}, "run_times": ["r²SCAN single point with spin, and hyperfine couplings, in VASP (169 atoms): 1,651 s on 16 vCPUs (Intel Xeon).", "LAK single point with spin, and hyperfine couplings, in VASP (169 atoms): 3,428 s on 16 vCPUs (AMD EPYC).", "HSE06 single point with spin, and hyperfine couplings, in VASP (169 atoms): 2,593 s on 32 vCPUs (Intel Xeon)."]}